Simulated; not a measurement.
{"material": "Hf₂Ga₃ on CdSe(0001)", "family": "metallic compounds on III–V and II–VI semiconductors", "design": {"semiconductor": "CdSe", "face": "(0001)", "contact": "Hf2Ga3"}, "name": "Hf₂Ga₃ on CdSe(0001)", "semiconductor": "CdSe", "semiconductor_face": "(0001)", "contact": "Hf2Ga3", "contact_structure": "relaxed from COD 1522706", "contact_space_group": "Fdd2", "spin": "none, so any magnetic order is left out", "terminating_element": null, "segregated_element": null, "method": "Periodic cells of alternating semiconductor and contact, each with two interfaces and its own orientation of the contact, which takes the strain. The learned potential PET-MAD chose each cell's endings and arrangement. Our DFT code then relaxed all but the semiconductor's middle in r²SCAN (PAW, 480 eV). A barrier joins r²SCAN's Fermi level to the bulk's HSE06 band edges through the electrostatic potential in that middle, with spin–orbit coupling in the valence edge. It is the named face's, and the interface energy is the mean of that face's and the opposite one's. The interface energy is against the bulk semiconductor and the strained contact, whose strain energy is the learned potential's, at the chemical potentials given, which are in the middle of any range that is left free, and against the pure element for any added atoms. That with no reservoir has each cell at the potentials that favour it least, of those that the two crystals allow. A relaxation has settled once its forces are under 0.12 eV/Å and the next step promises under 0.03 eV, or once they are under 0.35 eV/Å and two steps have gained under 0.03 eV.", "check_against_measurements": {"summary": "This method failed its comparison with measurements on such contacts. Against 47 published barriers of cleanly laid contacts on III–V crystals, nearly all pure metals and two on an antimony-covered face, it was 0.30 eV off (root mean square), and 0.19 eV too low on average. The difference between two contacts on one crystal was 0.22 eV off, which is worse than the 0.17 eV of predicting none, though the difference between two semiconductors under one metal did beat that. These compounds, the ordered alloys and interface energies are unchecked. So these values are this method's, and aren't known to be a real contact's.", "properties": {}}, "notes": ["with one cell, the barrier is that of the arrangement found, and another search could give a different one", "on this polar face the barrier is rough, as the potential's slope in the semiconductor's middle is followed in a straight line to the face", "every interface is clean and at 0 K; the search lets the outer 3 to 4 Å of each crystal mix, which for a reactive metal can take up most or all of the contact, as that may be only 11 Å thick", "the search is short and can miss the lowest arrangement, and the barriers have no image lowering or band bending", "the k-mesh is shifted to leave out the zone's centre, so states at a band's very edge aren't sampled; a negative barrier means that the Fermi level lies in the band, and its size is rough", "VASP supplied the band edges' small steps from the k-mesh to the true extrema, and the spin–orbit shift", "the search could add or remove outer atoms, so the element that meets the contact needn't be the one that usually ends this face", "the comparison with measurements above has no II–VI crystal; in a separate one, electron barriers on ZnS, ZnTe and CdTe were nearly 0.4 eV too low"], "caution": "Some of these results are doubtful; see the notes after them.", "electron_barrier_eV": -0.28, "hole_barrier_eV": 1.7, "hse06_band_gap_eV": 1.41, "interface_energy_J_per_m2": 0.3, "interface_energy_with_no_reservoir_J_per_m2": 1.09, "values_are": "means over the cells", "cells_without_a_result": 0, "barrier_standard_error_eV": 0.14, "barrier_standard_error_is": "from the 0.14 eV by which such a contact's cells usually scatter", "chemical_potentials_against_the_elements_eV": {"Cd": -0.76, "Se": -0.76, "Hf": -0.7, "Ga": -0.47}, "cells": [{"contact_face": "(111)", "contact_strains_percent": [3.2, -5.2], "area_angstrom2": 114.5, "formula": "Cd49Ga58Hf45Se58", "electron_barrier_eV": -0.28, "hole_barrier_eV": 1.7, "interface_energy_J_per_m2": 0.3, "rough_electron_barrier_at_the_opposite_face_eV": 0.27, "depth_of_the_deepest_atom_whose_bonding_differs_from_the_bulks_angstrom": 3.9, "k_mesh": [4, 2, 1], "largest_force_eV_per_angstrom": 0.061, "relaxation_settled": true, "thickest_mixed_layer_angstrom": 0.1, "contact_atoms": 103, "contact_atoms_over_3.6_angstrom_from_the_semiconductors": 73, "structure_from_the_learned_potential": {"lattice_angstrom": [[0.0, 7.528, 0.0], [-15.211, -3.764, 0.0], [3.057, 2.922, 42.42]], "species": ["Ga", "Ga", "Ga", "Hf", "Hf", "Hf", "Ga", "Ga", "Ga", "Ga", "Ga", "Ga", "Hf", "Hf", "Hf", "Ga", "Ga", "Ga", "Hf", "Hf", "Hf", "Hf", "Se", "Ga", "Hf", "Hf", "Ga", "Se", "Se", "Se", "Se", "Cd", "Se", "Se", "Se", "Cd", "Cd", "Cd", "Cd", "Cd", "Cd", "Se", "Se", "Se", "Se", "Se", "Se", "Se", "Cd", "Cd", "Cd", "Cd", "Cd", "Cd", "Cd", "Se", "Se", "Se", "Se", "Se", "Se", "Se", "Cd", "Cd", "Cd", "Cd", "Cd", "Cd", "Cd", "Se", "Se", "Se", "Se", "Se", "Se", "Se", "Cd", "Cd", "Cd", "Cd", "Cd", "Cd", "Cd", "Se", "Se", "Se", "Se", "Se", "Se", "Se", "Cd", "Cd", "Cd", "Cd", "Cd", "Cd", "Cd", "Se", "Se", "Se", "Se", "Se", "Se", "Se", "Cd", "Cd", "Cd", "Cd", "Cd", "Cd", "Cd", "Se", "Se", "Se", "Se", "Se", "Se", "Se", "Cd", "Cd", "Cd", "Cd", "Cd", "Cd", "Cd", "Se", "Se", "Se", "Se", "Se", "Se", "Se", "Se", "Hf", "Hf", "Hf", "Ga", "Ga", "Hf", "Hf", "Hf", "Ga", "Hf", "Ga", "Hf", "Hf", "Ga", "Ga", "Ga", "Ga", "Ga", "Ga", "Ga", "Hf", "Hf", "Hf", "Ga", "Ga", "Ga", "Ga", "Ga", "Ga", "Hf", "Hf", "Hf", "Ga", "Ga", "Ga", "Hf", "Hf", "Hf", "Hf", "Hf", "Hf", "Ga", "Ga", "Ga", "Ga", "Ga", "Ga", "Ga", "Ga", "Ga", "Hf", "Hf", "Hf", "Ga", "Ga", "Ga", "Ga", "Ga", "Ga", "Hf", "Hf", "Hf", "Ga", "Ga", "Ga", "Hf", "Hf", "Hf", "Hf", "Hf", "Hf", "Ga", "Ga", "Ga", "Ga", "Ga", "Ga"], "cartesian_positions_angstrom": [[-14.23, 2.255, -17.644], [-9.154, 3.552, -17.652], [-4.073, 4.925, -17.64], [-11.528, 2.137, -17.432], [-1.409, 4.599, -17.38], [-6.454, 3.412, -17.331], [-2.396, 1.857, -17.28], [-12.552, -0.631, -17.267], [-7.51, 0.677, -17.227], [-15.043, -1.459, -17.233], [-4.911, 1.009, -17.206], [-10.014, -0.21, -17.196], [-13.307, -3.175, -15.949], [-8.236, -1.887, -15.899], [-3.134, -0.634, -15.708], [-5.576, 5.65, -15.57], [-10.624, 4.441, -15.53], [-0.43, 6.75, -15.332], [-3.91, 3.223, -15.437], [-14.044, 0.677, -15.268], [-9.074, 2.051, -15.264], [-1.024, 1.829, -14.753], [-11.818, 2.062, -14.714], [-1.549, 4.497, -14.643], [-6.108, 0.766, -14.627], [-11.272, -0.652, -14.593], [-6.716, 3.474, -14.552], [-8.718, -0.248, -13.902], [-13.695, -1.625, -13.822], [-3.465, 1.21, -13.808], [-3.54, 5.15, -13.453], [-6.655, 5.428, -12.76], [-14.631, 1.675, -12.682], [-9.386, 2.798, -12.624], [-5.976, 0.254, -12.053], [-10.898, -2.548, -12.02], [-1.294, 3.416, -11.977], [-0.565, 0.513, -11.958], [-6.868, 2.734, -11.773], [-12.612, 0.227, -11.721], [-9.881, 0.431, -11.478], [-2.178, 3.731, -9.474], [-10.928, 3.86, -9.46], [-6.496, 3.708, -9.354], [-0.019, 0.01, -9.38], [-8.722, 0.015, -9.201], [-13.107, 0.011, -9.157], [-4.197, -0.067, -9.353], [-15.338, -1.297, -8.39], [-10.909, -1.262, -8.355], [-13.038, 2.588, -8.428], [-6.34, -1.212, -8.445], [-8.76, 2.604, -8.419], [-2.14, 6.211, -8.41], [-4.309, 2.363, -8.438], [-15.211, -1.255, -5.757], [-10.865, -1.255, -5.757], [-13.038, 2.509, -5.757], [-6.519, -1.255, -5.757], [-8.692, 2.509, -5.757], [-2.173, 6.273, -5.757], [-4.346, 2.509, -5.757], [-13.038, 0.0, -4.877], [-8.692, 0.0, -4.877], [-10.865, 3.764, -4.877], [-4.346, 0.0, -4.877], [-6.519, 3.764, -4.877], [0.0, 0.0, -4.877], [-2.173, 3.764, -4.877], [-13.038, 0.0, -2.212], [-8.692, 0.0, -2.212], [-10.865, 3.764, -2.212], [-4.346, 0.0, -2.212], [-6.519, 3.764, -2.212], [0.0, 0.0, -2.212], [-2.173, 3.764, -2.212], [-15.211, -1.255, -1.332], [-10.865, -1.255, -1.332], [-13.038, 2.509, -1.332], [-6.519, -1.255, -1.332], [-8.692, 2.509, -1.332], [-2.173, 6.273, -1.332], [-4.346, 2.509, -1.332], [-15.211, -1.255, 1.332], [-10.865, -1.255, 1.332], [-13.038, 2.509, 1.332], [-6.519, -1.255, 1.332], [-8.692, 2.509, 1.332], [-2.173, 6.273, 1.332], [-4.346, 2.509, 1.332], [-13.038, 0.0, 2.212], [-8.692, 0.0, 2.212], [-10.865, 3.764, 2.212], [-4.346, 0.0, 2.212], [-6.519, 3.764, 2.212], [0.0, 0.0, 2.212], [-2.173, 3.764, 2.212], [-13.038, 0.0, 4.877], [-8.692, 0.0, 4.877], [-10.865, 3.764, 4.877], [-4.346, 0.0, 4.877], [-6.519, 3.764, 4.877], [0.0, 0.0, 4.877], [-2.173, 3.764, 4.877], [-15.211, -1.255, 5.757], [-10.865, -1.255, 5.757], [-13.038, 2.509, 5.757], [-6.519, -1.255, 5.757], [-8.692, 2.509, 5.757], [-2.173, 6.273, 5.757], [-4.346, 2.509, 5.757], [-15.197, -1.414, 8.456], [-10.784, -1.169, 8.39], [-13.09, 2.566, 8.443], [-6.465, -1.231, 8.49], [-8.844, 2.547, 8.405], [-2.03, 6.262, 8.47], [-4.438, 2.36, 8.437], [-6.612, 3.737, 8.968], [-2.186, 3.697, 8.943], [-13.104, 0.021, 9.109], [-10.953, 3.895, 9.258], [-4.226, -0.156, 9.434], [-8.653, 0.046, 9.369], [-15.142, 3.661, 9.781], [-2.664, 2.964, 11.55], [-7.488, 1.284, 11.571], [-12.064, -0.134, 11.564], [-8.359, 5.215, 11.873], [-11.578, 4.038, 11.909], [-3.472, 6.733, 12.054], [-14.829, 1.798, 12.146], [-15.12, -2.526, 12.306], [-1.881, 4.862, 13.182], [-12.259, 1.882, 13.174], [-7.052, 3.423, 13.216], [-4.293, 3.381, 13.412], [-9.316, 1.839, 13.454], [-12.815, -1.774, 13.542], [-2.457, 1.139, 13.607], [-7.648, -0.448, 13.646], [-10.519, -0.29, 14.001], [-9.917, 4.436, 14.108], [-5.422, 1.186, 14.085], [-4.815, 5.921, 14.338], [-15.012, 3.317, 14.368], [-0.201, 2.887, 14.472], [-12.559, 3.525, 15.352], [-2.38, 6.301, 15.499], [-7.535, 4.884, 15.507], [-10.606, 2.077, 15.817], [-5.514, 3.452, 15.867], [-0.419, 4.883, 15.951], [-2.811, 3.401, 15.958], [-13.013, 0.639, 15.974], [-7.899, 2.025, 15.995], [-3.857, 0.67, 16.162], [-8.95, -0.685, 16.186], [-11.411, -1.638, 16.192], [-13.969, -2.084, 16.239], [-1.281, 1.084, 16.233], [-6.352, -0.261, 16.251], [-9.702, 4.306, 17.614], [-14.8, 3.141, 17.7], [-4.619, 5.644, 17.624], [-12.042, 2.843, 17.947], [-1.882, 5.388, 18.019], [-6.946, 4.108, 17.976], [-10.546, 0.425, 18.103], [-0.383, 2.993, 18.121], [-5.459, 1.718, 18.122], [-12.717, -2.025, 18.758], [-2.565, 0.523, 18.742], [-7.644, -0.774, 18.742], [-13.42, 0.816, 18.722], [-3.288, 3.346, 18.728], [-8.372, 2.048, 18.727], [-0.155, 0.785, 20.004], [-5.219, -0.488, 19.95], [-10.287, -1.769, 19.922], [-13.383, 3.081, 20.31], [-3.243, 5.601, 20.313], [-8.316, 4.313, 20.275], [-0.566, 5.437, 20.559], [-5.638, 4.181, 20.508], [-10.711, 2.901, 20.497], [-11.767, 0.163, 20.668], [-1.635, 2.716, 20.675], [-6.701, 1.434, 20.656], [-14.264, -0.652, 20.721], [-4.125, 1.86, 20.722], [-9.202, 0.575, 20.714], [-12.532, -2.299, 22.108], [-2.377, 0.216, 22.088], [-7.454, -1.078, 22.063], [-14.84, 3.732, 22.493], [-4.703, 6.267, 22.49], [-9.792, 4.988, 22.453], [-13.35, 1.332, 22.609], [-3.213, 3.878, 22.611], [-8.283, 2.609, 22.578], [-0.34, 2.644, 23.205], [-5.456, 1.388, 23.198], [-10.497, 0.107, 23.208], [-1.054, 5.506, 23.315], [-6.11, 4.219, 23.225], [-11.176, 2.954, 23.222], [-3.061, 1.623, 24.337], [-8.066, 0.365, 24.313], [-13.143, -0.917, 24.467]]}, "structure_relaxed_in_r2scan": {"lattice_angstrom": [[0.0, 7.528, 0.0], [-15.211, -3.764, 0.0], [3.059, 2.983, 42.464]], "species": ["Ga", "Ga", "Ga", "Hf", "Hf", "Hf", "Ga", "Ga", "Ga", "Ga", "Ga", "Ga", "Hf", "Hf", "Hf", "Ga", "Ga", "Ga", "Hf", "Hf", "Hf", "Hf", "Se", "Ga", "Hf", "Hf", "Ga", "Se", "Se", "Se", "Se", "Cd", "Se", "Se", "Se", "Cd", "Cd", "Cd", "Cd", "Cd", "Cd", "Se", "Se", "Se", "Se", "Se", "Se", "Se", "Cd", "Cd", "Cd", "Cd", "Cd", "Cd", "Cd", "Se", "Se", "Se", "Se", "Se", "Se", "Se", "Cd", "Cd", "Cd", "Cd", "Cd", "Cd", "Cd", "Se", "Se", "Se", "Se", "Se", "Se", "Se", "Cd", "Cd", "Cd", "Cd", "Cd", "Cd", "Cd", "Se", "Se", "Se", "Se", "Se", "Se", "Se", "Cd", "Cd", "Cd", "Cd", "Cd", "Cd", "Cd", "Se", "Se", "Se", "Se", "Se", "Se", "Se", "Cd", "Cd", "Cd", "Cd", "Cd", "Cd", "Cd", "Se", "Se", "Se", "Se", "Se", "Se", "Se", "Cd", "Cd", "Cd", "Cd", "Cd", "Cd", "Cd", "Se", "Se", "Se", "Se", "Se", "Se", "Se", "Se", "Hf", "Hf", "Hf", "Ga", "Ga", "Hf", "Hf", "Hf", "Ga", "Hf", "Ga", "Hf", "Hf", "Ga", "Ga", "Ga", "Ga", "Ga", "Ga", "Ga", "Hf", "Hf", "Hf", "Ga", "Ga", "Ga", "Ga", "Ga", "Ga", "Hf", "Hf", "Hf", "Ga", "Ga", "Ga", "Hf", "Hf", "Hf", "Hf", "Hf", "Hf", "Ga", "Ga", "Ga", "Ga", "Ga", "Ga", "Ga", "Ga", "Ga", "Hf", "Hf", "Hf", "Ga", "Ga", "Ga", "Ga", "Ga", "Ga", "Hf", "Hf", "Hf", "Ga", "Ga", "Ga", "Hf", "Hf", "Hf", "Hf", "Hf", "Hf", "Ga", "Ga", "Ga", "Ga", "Ga", "Ga"], "cartesian_positions_angstrom": [[-14.175, 2.192, -17.667], [-9.116, 3.5, -17.687], [-4.04, 4.847, -17.649], [-11.476, 2.081, -17.472], [-1.35, 4.592, -17.418], [-6.406, 3.377, -17.364], [-2.393, 1.847, -17.285], [-12.549, -0.657, -17.268], [-7.493, 0.659, -17.229], [-15.002, -1.509, -17.236], [-4.874, 0.991, -17.203], [-9.972, -0.244, -17.221], [-13.267, -3.213, -15.909], [-8.211, -1.89, -15.887], [-3.099, -0.633, -15.74], [-5.561, 5.69, -15.606], [-10.588, 4.453, -15.552], [-0.402, 6.737, -15.388], [-3.895, 3.193, -15.359], [-14.028, 0.692, -15.24], [-9.068, 2.089, -15.275], [-1.01, 1.803, -14.796], [-11.837, 2.098, -14.724], [-1.548, 4.503, -14.679], [-6.104, 0.74, -14.617], [-11.25, -0.61, -14.696], [-6.746, 3.455, -14.611], [-8.714, -0.192, -13.908], [-13.683, -1.62, -13.802], [-3.481, 1.179, -13.775], [-3.605, 5.162, -13.514], [-6.597, 5.468, -12.841], [-14.822, 1.63, -12.628], [-9.4, 2.842, -12.601], [-6.034, 0.328, -12.014], [-10.846, -2.496, -12.054], [-1.347, 3.237, -11.945], [-0.516, 0.444, -11.988], [-6.833, 2.847, -11.824], [-12.67, 0.236, -11.777], [-9.909, 0.463, -11.498], [-2.201, 3.745, -9.455], [-10.927, 3.877, -9.443], [-6.5, 3.715, -9.326], [-0.016, 0.039, -9.368], [-8.748, 0.025, -9.193], [-13.104, 0.036, -9.172], [-4.218, -0.068, -9.327], [-15.334, -1.261, -8.399], [-10.924, -1.253, -8.355], [-13.038, 2.61, -8.437], [-6.377, -1.217, -8.468], [-8.768, 2.611, -8.43], [-2.138, 6.235, -8.416], [-4.317, 2.366, -8.44], [-15.211, -1.255, -5.757], [-10.865, -1.255, -5.757], [-13.038, 2.509, -5.757], [-6.519, -1.255, -5.757], [-8.692, 2.509, -5.757], [-2.173, 6.273, -5.757], [-4.346, 2.509, -5.757], [-13.038, 0.0, -4.877], [-8.692, 0.0, -4.877], [-10.865, 3.764, -4.877], [-4.346, 0.0, -4.877], [-6.519, 3.764, -4.877], [0.0, 0.0, -4.877], [-2.173, 3.764, -4.877], [-13.038, 0.0, -2.212], [-8.692, 0.0, -2.212], [-10.865, 3.764, -2.212], [-4.346, 0.0, -2.212], [-6.519, 3.764, -2.212], [0.0, 0.0, -2.212], [-2.173, 3.764, -2.212], [-15.211, -1.255, -1.332], [-10.865, -1.255, -1.332], [-13.038, 2.509, -1.332], [-6.519, -1.255, -1.332], [-8.692, 2.509, -1.332], [-2.173, 6.273, -1.332], [-4.346, 2.509, -1.332], [-15.211, -1.255, 1.332], [-10.865, -1.255, 1.332], [-13.038, 2.509, 1.332], [-6.519, -1.255, 1.332], [-8.692, 2.509, 1.332], [-2.173, 6.273, 1.332], [-4.346, 2.509, 1.332], [-13.038, 0.0, 2.212], [-8.692, 0.0, 2.212], [-10.865, 3.764, 2.212], [-4.346, 0.0, 2.212], [-6.519, 3.764, 2.212], [0.0, 0.0, 2.212], [-2.173, 3.764, 2.212], [-13.038, 0.0, 4.877], [-8.692, 0.0, 4.877], [-10.865, 3.764, 4.877], [-4.346, 0.0, 4.877], [-6.519, 3.764, 4.877], [0.0, 0.0, 4.877], [-2.173, 3.764, 4.877], [-15.211, -1.255, 5.757], [-10.865, -1.255, 5.757], [-13.038, 2.509, 5.757], [-6.519, -1.255, 5.757], [-8.692, 2.509, 5.757], [-2.173, 6.273, 5.757], [-4.346, 2.509, 5.757], [-15.219, -1.394, 8.443], [-10.786, -1.146, 8.387], [-13.112, 2.59, 8.425], [-6.499, -1.272, 8.457], [-8.867, 2.509, 8.403], [-2.095, 6.288, 8.461], [-4.441, 2.364, 8.408], [-6.634, 3.697, 8.948], [-2.199, 3.725, 8.992], [-13.114, 0.036, 9.109], [-10.956, 3.908, 9.24], [-4.315, -0.142, 9.463], [-8.645, 0.023, 9.459], [-15.188, 3.669, 9.777], [-2.77, 2.922, 11.554], [-7.237, 1.219, 11.512], [-12.164, -0.078, 11.582], [-8.312, 5.199, 11.817], [-11.547, 4.078, 11.897], [-3.508, 6.67, 12.041], [-14.88, 1.856, 12.053], [-15.116, -2.418, 12.295], [-1.868, 4.838, 13.152], [-12.214, 1.947, 13.195], [-7.067, 3.388, 13.205], [-4.325, 3.321, 13.454], [-9.324, 1.856, 13.522], [-12.807, -1.763, 13.543], [-2.49, 1.106, 13.597], [-7.702, -0.453, 13.575], [-10.558, -0.229, 14.112], [-9.895, 4.468, 14.12], [-5.471, 1.145, 14.124], [-4.825, 5.875, 14.338], [-15.009, 3.334, 14.294], [-0.27, 2.822, 14.569], [-12.582, 3.528, 15.384], [-2.378, 6.281, 15.491], [-7.492, 4.876, 15.47], [-10.604, 2.108, 15.825], [-5.518, 3.411, 15.877], [-0.401, 4.877, 15.915], [-2.829, 3.4, 15.96], [-12.991, 0.642, 16.028], [-7.894, 1.991, 16.026], [-3.879, 0.65, 16.144], [-8.956, -0.734, 16.183], [-11.422, -1.664, 16.19], [-13.98, -2.088, 16.244], [-1.291, 1.058, 16.233], [-6.366, -0.286, 16.257], [-9.693, 4.323, 17.641], [-14.794, 3.125, 17.693], [-4.616, 5.646, 17.622], [-12.036, 2.857, 17.952], [-1.882, 5.378, 18.01], [-6.947, 4.117, 17.979], [-10.542, 0.426, 18.091], [-0.378, 2.991, 18.096], [-5.471, 1.714, 18.116], [-12.686, -2.029, 18.788], [-2.542, 0.5, 18.762], [-7.627, -0.781, 18.784], [-13.422, 0.816, 18.748], [-3.295, 3.321, 18.706], [-8.381, 2.044, 18.736], [-0.123, 0.804, 20.027], [-5.184, -0.477, 19.98], [-10.256, -1.747, 19.974], [-13.375, 3.069, 20.315], [-3.231, 5.564, 20.308], [-8.31, 4.293, 20.284], [-0.556, 5.449, 20.549], [-5.625, 4.175, 20.511], [-10.704, 2.905, 20.508], [-11.77, 0.179, 20.674], [-1.638, 2.732, 20.668], [-6.704, 1.446, 20.67], [-14.251, -0.632, 20.735], [-4.102, 1.878, 20.722], [-9.183, 0.598, 20.733], [-12.515, -2.299, 22.124], [-2.36, 0.212, 22.093], [-7.433, -1.076, 22.065], [-14.816, 3.74, 22.514], [-4.674, 6.274, 22.501], [-9.768, 4.99, 22.487], [-13.331, 1.343, 22.64], [-3.185, 3.902, 22.642], [-8.272, 2.62, 22.612], [-0.314, 2.644, 23.234], [-5.418, 1.392, 23.232], [-10.469, 0.116, 23.235], [-1.017, 5.488, 23.292], [-6.095, 4.214, 23.226], [-11.17, 2.944, 23.226], [-2.997, 1.666, 24.317], [-8.03, 0.382, 24.32], [-13.102, -0.887, 24.479]]}}], "notes_on_the_results": {"notes": ["in cell 1 the two interfaces together are rich in the semiconductor's anions, as the search could choose among a face's endings and add atoms; a real contact with fewer to draw on could have another barrier", "at electron barriers under 0.16 eV the Fermi level is inside r²SCAN's own conduction band, whose electrons may hold the barrier up", "the search could add or remove atoms at the chemical potentials given, as if from a reservoir, and the interface energy includes what that gained; had the two crystals been their only source, with pure elements left over, the same cells would give 1.09 J/m², or less if those elements reacted in turn", "the calculated gap is 0.2 to 0.4 eV narrower than the measured one"]}, "run_times": ["structure search with the learned potential PET-MAD, 2 runs (208 to 210 atoms): 1,289 to 1,368 s each on 16 vCPUs (AMD EPYC).", "r²SCAN relaxation in our DFT code (210 atoms): 670 s on 60 vCPUs (Intel Xeon).", "r²SCAN single point in our DFT code (210 atoms): 978 s on 60 vCPUs (AMD EPYC)."]}